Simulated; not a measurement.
{"formula": "Sn2P2S6", "space_group": "Pc", "property": "relaxed structure and ground state", "method": {"name": "r²SCAN+D3", "program": "dft", "in_general": "The crystal is relaxed with density functional theory in a plane-wave PAW code, using r²SCAN+D3, with spin. That is r²SCAN, a meta-GGA functional, with the D3(BJ) correction for dispersion forces. DFT starts from a learned potential's guess (PET-MAD or PET-OMat) where that lies near the starting structure, and from the starting structure too where the guess goes far. A few collinear magnetic orders are tried wherever a moment survives, and the relaxation keeps the starting symmetry unless such an order lowers it. All this is at 0 K, for perfectly ordered crystals, without zero-point energy, spin–orbit coupling or a Hubbard U. D3 adds an attraction between pairs of atoms, whose strength goes by their elements and their numbers of neighbours. It is used with Becke–Johnson damping and without its three-body term. D4 has one, but its pair terms differ too, since they depend on charges and have other fitted numbers. In the binding between layers, chains or molecules, that difference outweighed the triples in about half of 38 crystals that we compared. For some elements the pairs' strength can change abruptly with the number of neighbours, which put steps of up to 75 meV per atom in the energies of their measured crystals as we scaled the cells. Such steps turned up with Cr, Mn, Fe, Co, Ni, Ge, Mo, Tc, Ru, Pd, In, Sn, W, Re, Tl and Pb, though seldom with some of them."}, "notes": ["The dispersion term of r²SCAN+D3 can change abruptly with an atom's number of neighbours. As we scaled measured crystals' cells, this put steps of up to 6 meV per atom in the energies of some with Sn. We didn't check this crystal or its elements' references for such a step. One could make its cell and energy wrong.", "Its formula, as written here, counts as 2 formula units."], "values": {"volume_Å3_per_atom": 23.33, "density_g_per_cm3": 3.5, "formation_energy_eV_per_atom": -0.428, "band_gap_eV": 2.17, "least_direct_gap_eV": 2.3, "magnetic_order": "none"}, "structure": {"cell": {"a": 6.538, "b": 7.463, "c": 11.52, "beta": 123.89}, "sites": [["Sn", "2a", 0, 0.1121, 0], ["Sn", "2a", 0.449, 0.3692, 0.5085], ["P", "2a", 0.0694, 0.3647, 0.6445], ["P", "2a", 0.3237, 0.1446, 0.7762], ["S", "2a", 0.0972, 0.0536, 0.259], ["S", "2a", 0.3019, 0.4454, 0.1548], ["S", "2a", 0.4804, 0.0656, 0.6731], ["S", "2a", 0.5578, 0.2392, 0.9708], ["S", "2a", 0.84, 0.2513, 0.4547], ["S", "2a", 0.8973, 0.4523, 0.7351]], "relaxed_in": "r²SCAN+D3", "starting_structure": "a measured one from the Crystallography Open Database", "before_relaxation": {"space_group": "Pc", "cell": {"a": 6.513, "b": 7.488, "c": 11.31, "beta": 124}, "sites": [["Sn", "2a", 0, 0.1144, 0], ["Sn", "2a", 0.4363, 0.3755, 0.5009], ["P", "2a", 0.0682, 0.3608, 0.6566], ["P", "2a", 0.322, 0.1447, 0.7904], ["S", "2a", 0.0979, 0.052, 0.278], ["S", "2a", 0.2975, 0.4483, 0.1672], ["S", "2a", 0.4813, 0.0633, 0.6877], ["S", "2a", 0.5606, 0.2437, 0.9879], ["S", "2a", 0.8361, 0.2511, 0.4628], ["S", "2a", 0.8992, 0.4462, 0.7518]]}}, "measured": ["Measured at an unlisted temperature: a = 6.513 Å, b = 7.488 Å, c = 11.310 Å and β = 124.00° (Zeitschrift für Naturforschung B 29, 312, 1974; COD 7222638). The relaxed volume is 2.0% larger. In the measured cell, the relaxed fractional coordinates put every atom within 0.19 Å of its measured place."], "notes_on_the_results": {"notes": ["Relaxed Sn₂P₂S₆ (its formula unit is taken as SnPS₃): space group Pc, 20 atoms in the primitive cell, 23.33 Å³ per atom, 3.50 g/cm³", "Neighbours: Sn1 and Sn2 have 5 S at 2.69 to 3.10 Å [2 more S at 3.40 to 3.47 Å]. P1 and P2 have 3 S at 2.01 to 2.04 Å and 1 P at 2.23 Å. S1 and S6 have 1 P at 2.02 Å and 1 Sn at 2.69 to 2.72 Å (P–S–Sn 86 to 92°). S2, S3, S4 and S5 have 1 P at 2.01 to 2.04 Å and 2 Sn at 2.74 to 3.10 Å. The shortest Sn–P distance is 3.28 Å.", "DFT ends in this structure both from the starting structure and from a learned potential's guess.", "Formation energy: −0.428 eV per atom, from grey Sn (space group Fd-3m), black P (space group Cmce; measured enthalpies usually start from red P or else from white P, which lies higher) and orthorhombic S₈ (space group Fddd).", "Magnetism: no moments survive from a start with parallel spins.", "Band gap (r²SCAN+D3): 2.17 eV, indirect, from a point near k = (0, 0.31, 0) to a point near k = (0.5, 0.21, 0). The least direct gap is 2.30 eV, at a point near k = (0.43, 0, −0.74). Here k is in the reciprocal axes of the conventional cell."]}, "run_times": {"this_calculation": ["r²SCAN+D3 single point, 2 runs (20 atoms, 24 k-points, spin-polarised): 33 to 41 s each on 4 vCPUs (Intel Xeon).", "r²SCAN+D3 relaxation, 4 runs (20 atoms): from 8 s to 22 s (both of those: 18 k-points, 6 steps) on 16 vCPUs, summing to 57 s.", "r²SCAN+D3 single point with band energies, 3 runs (20 atoms, 24 k-points): from 7 s (bands at 19 k-points) to 18 s (bands at 75 k-points) on 16 vCPUs (AMD EPYC), summing to 35 s.", "r²SCAN+D3 single point with band energies (20 atoms, 24 k-points, bands at 10 k-points): 19 s on 4 vCPUs (Intel Xeon).", "s-dftd3, D3 dispersion energies at several volumes (20 atoms): 1 s on 4 vCPUs (Intel Xeon).", "Together these used 31 vCPU-minutes."]}}